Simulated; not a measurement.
{"formula": "NaZr2AsTe2", "space_group": "R-3m", "property": "orbital make-up of the electronic states", "method": {"name": "r²SCAN+rVV10, with Löwdin's projections of the states", "program": "our DFT code", "known_error": "In our tests on 61 crystals, our DFT code and VASP agreed within 0.05 eV on a centre and 1 point on a share nine times in ten, but another choice of orbitals often changes a share by 10 to 60% of itself, and typically moves a centre by 0.1 eV, or by 0.3 for an early metal's d and 0.7 for a metal's p."}, "notes": ["Our DFT code projects the states on free atoms' orbitals, made orthogonal by Löwdin's method, and our own script averages over energy, so counts and shares are approximate.", "A shell's centre is the mean energy of the middle 80% of its filled states, over all its element's atoms, and its marks are the means around their 10% and 90% points. Its count includes its share of the bonds, so a formally empty shell has one too.", "Energies are from the Fermi level, and states are counted down to −17 eV. A shell may have gaps between its marks, so its centre is a mean and needn't be a level. Weight in a distant band can pull a mark far out, and the centre too.", "Densities of states are of both spins, and are converged to about 5%, except beside narrow peaks and in dips. Those at the Fermi level are averaged over about 0.1 eV, so beside a steep edge they take in its tail.", "The rest of the states lies in shells that aren't named, such as most elements' outer s, or in no orbital, as between the atoms. Most metals' empty p shells aren't projected on, so their neighbours' counts and shares take in part of that weight.", "These states are calculated without spin–orbit coupling, which would split Te 5p."], "values": {"filled_shells": {"Zr 4d": {"electrons_per_atom": 3.1, "centre_eV": -3.01, "lower_mark_eV": null, "upper_mark_eV": -0.5}, "As 4s": {"electrons_per_atom": 1.5, "centre_eV": -11.98, "lower_mark_eV": -12.5, "upper_mark_eV": -10.8}, "As 4p": {"electrons_per_atom": 3.8, "centre_eV": -4.12, "lower_mark_eV": -5.4, "upper_mark_eV": -2.5}, "Te 5s": {"electrons_per_atom": 1.7, "centre_eV": -11.63, "lower_mark_eV": -12.2, "upper_mark_eV": -10.4}, "Te 5p": {"electrons_per_atom": 4.7, "centre_eV": -3.24, "lower_mark_eV": -4.8, "upper_mark_eV": -1.8}}, "states_at_the_fermi_level_per_eV_per_atom": 0.3, "mean_states_per_eV_per_atom_in_ranges_from_the_fermi_level": {"−1.5 to 0 eV": 0.25, "−0.3 to 0 eV": 0.23, "0 to 0.3 eV": 0.33, "0 to 1.5 eV": 0.44}, "shares_at_the_fermi_level_percent": {"Zr 4d": 72, "Te 5p": 19, "As 4p": 5, "the rest": 5}, "states_at_the_fermi_level_per_eV_per_atom_of_its_element": {"Zr 4d": 0.65, "As 4s": 0.001, "As 4p": 0.083, "Te 5s": 0.003, "Te 5p": 0.17}}, "structure": {"cell": {"a": 4.007, "c": 32.237}, "sites": [["Na", "3a", 0, 0, 0], ["Zr", "6c", 0, 0, 0.1235], ["As", "3b", 0, 0, 0.5], ["Te", "6c", 0, 0, 0.2672]], "relaxed_in": "r²SCAN+rVV10", "starting_structure": "a calculated one from the Open Quantum Materials Database"}, "ground_state": {"method": "r²SCAN+rVV10", "program": "our DFT code", "energy_above_hull_meV_per_atom": 0, "magnetic_order": "none"}, "notes_on_the_results": {"notes": ["Part of Zr 4d lies far down, among the s bands, which pull its lower mark down to −7.7 eV, so that isn't given as a value.", "Within 1.5 eV of the Fermi level the density of states, per eV and atom and averaged over about 0.1 eV, is highest (1.45) at the upper end of that range. Within 1.5 eV of the Fermi level it is lowest (0.20) at the lower end of that range."]}, "run_times": {"this_property": ["Our DFT code, r²SCAN+rVV10 single point with density of states (6 atoms, 10×10×10 k-mesh, 19×19×19 k-mesh for the density of states): 22 s on 16 vCPUs (AMD EPYC)."]}}